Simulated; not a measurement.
{"material": "amorphous SiO₂/largely crystalline HfO₂ with an oxide layer of 75% Al and 25% Sc", "family": "dipole layers between amorphous silica and largely crystalline hafnia", "design": {"dopant": "Sc", "codopant": "Al", "share": 75}, "added_cations_1e14_per_cm2": {"Al": 5.44, "Sc": 1.81}, "method": "Learned potentials made this structure. NEP89 quenched the two films, and PET-MAD relaxed them, and then, with every mass set to 25 u, melted the middle of the stack at 5000 K, held it at 3200 K for 4.5 ps, cooled it to 1400 K in 9 ps and then to 100 K, and relaxed it. r²SCAN at 500 eV (PAW, Γ point, dipole correction) then relaxed it for up to 12 steps, towards 0.12 eV/Å. Atoms tagged 0 stayed where the potentials put them, and those tagged 2 moved as one body. The undoped stacks' and crystalline oxides' values were calculated beforehand in the DFT code, with the same PAW files. A threshold shift is the vacuum step of a blank, which is the same stack with a layer of HfO₂, less this stack's.", "check_against_measurements": "This method missed its check: for six elements, differences between mean shifts were 0.32 V off, where 0.25 was allowed and predicting no change gives 0.44. That supports a large change's direction, and not its size. The other quantities are unchecked. Measured with Al alone, in other stacks: +40 mV for each 10¹⁴/cm² (Suarez-Segovia et al., IEEE Electron Device Letters), and +0.12 V for 0.56 nm of its oxide (Zheng et al., IEEE Transactions on Electron Devices, 2022). Measured with Sc alone, in other stacks: −0.05 V for a whole film of its oxide, with fixed charge taken out (Adachi et al., ECS Transactions 11(4), 157, 2007).", "limits": "There is no silicon channel, gate metal or fixed charge, and the layer was put at the interface by hand. The potentials have no explicit long-range electrostatics. PET-MAD's energies favour large dipoles more than r²SCAN's do, so it probably exaggerates differences between layers. The slab's free faces can set its gap. The melt's height is fixed by an assumed volume for each oxide, which the added thickness mostly repeats.", "note": "This is one small glass. Its step scatters from glass to glass by 0.6 to 1.2 V, depending on the layer, so only the mean of many is a prediction. A state's shares are as the DFT code divides it among the atoms, and another division would give other shares.", "zero_of_the_shifts": "The blank only adds HfO₂ to HfO₂, which should shift nothing, yet its vacuum step lies 0.26 ± 0.05 V from that of the stack with no layer, for an unknown cause. So the zero of these shifts is unsure by about that much, and those from the blank were mostly more negative than the measured ones.", "threshold_shift_of_all_cells_V": {"mean": 0.098, "standard_error": 0.076, "cells": 128, "mean_from_the_stack_with_no_layer": 0.363}, "r2SCAN": {"vacuum_step_hafnia_less_silica_eV": -0.802, "slab_gap_eV": 4.09, "highest_filled_state_shares": {"O": 0.95, "Si": 0.0, "Hf": 0.02, "Sc": 0.0, "Al": 0.03}, "lowest_empty_state_shares": {"O": 0.37, "Si": 0.0, "Hf": 0.46, "Sc": 0.16, "Al": 0.01}, "threshold_shift_V": -0.757, "largest_force_left_eV_per_angstrom": 0.051, "dopants": {"Al": {"effective_coordination_number": 3.72, "oxygen_bond_angstrom": 1.745, "share_of_its_oxygens_on_Si": 0.45, "share_of_its_oxygens_on_Hf": 0.6}, "Sc": {"effective_coordination_number": 4.94, "oxygen_bond_angstrom": 2.081, "share_of_its_oxygens_on_Si": 0.18, "share_of_its_oxygens_on_Hf": 0.82}}, "Si_O_Si_bridges": 41, "oxygens_on_one_Si": 14, "O_O_bonds": 0}, "structure_from_the_learned_potentials": {"cell_angstrom": [10.5, 10.5, 29.0], "elements": "O O Si O O O O Si Si O O Si O O O Si O O Si Si Si O O Si O O O Si O O Si Si O O O O O Si Si O O O Si Si O O Si O O Si O O O O O O O O O Si O Si Si O O O O Si Si O O Si O Hf O Hf O Hf Hf O O Hf Hf O O O O Hf O O O O O O O Hf O Hf O Hf O Hf O O Hf O O Hf O O O Hf O Hf O O O O O Hf O O O Hf O O O O Hf Hf O Hf Hf Hf O O O Hf O O O O O Hf O Sc Al Sc O O O O O O O Al O O O Al O Al Al Al", "tags": "01110100010100111001001000001100110001001010111011101010000110101111011111221112112122221122211211111212211122222222111112111212122112122221122211111111111111111111", "positions_angstrom": [[2.293, 9.936, 7.4], [7.654, 0.747, 10.323], [3.866, 6.885, 11.33], [2.87, 5.677, 10.81], [10.026, 10.475, 7.605], [8.991, 8.194, 11.535], [7.614, 9.796, 6.296], [3.198, 8.731, 6.806], [0.568, 2.601, 8.873], [0.726, 2.433, 13.255], [9.346, 1.275, 5.508], [1.834, 9.338, 11.185], [1.461, 1.271, 8.881], [9.196, 4.045, 5.64], [4.53, 6.295, 12.714], [6.256, 6.08, 10.009], [7.106, 9.354, 15.431], [6.15, 9.936, 8.452], [1.002, 10.329, 8.3], [8.463, 4.313, 12.784], [3.392, 6.002, 7.682], [3.493, 7.612, 7.959], [9.316, 9.362, 13.912], [0.441, 7.893, 6.006], [5.853, 1.203, 6.49], [0.282, 7.858, 7.647], [1.754, 5.787, 7.748], [6.083, 5.442, 6.948], [7.815, 6.336, 10.303], [4.968, 0.426, 10.668], [0.398, 6.431, 8.458], [9.341, 2.633, 6.429], [5.787, 4.811, 10.991], [3.528, 3.026, 10.727], [2.081, 8.043, 5.734], [0.166, 2.857, 7.331], [4.703, 9.292, 6.324], [2.93, 4.292, 9.95], [6.062, 10.117, 6.836], [10.09, 9.16, 5.424], [3.169, 5.5, 16.071], [6.029, 2.026, 8.951], [1.578, 5.551, 16.486], [9.2, 10.286, 6.2], [1.147, 9.445, 9.706], [1.42, 3.833, 9.488], [8.665, 9.514, 12.404], [9.614, 5.577, 7.862], [8.114, 1.283, 14.382], [5.469, 4.935, 12.645], [9.811, 2.273, 9.87], [6.267, 6.156, 8.39], [1.239, 6.939, 17.332], [4.55, 5.86, 6.481], [2.331, 0.402, 11.681], [10.116, 6.56, 5.494], [7.469, 5.895, 6.174], [5.995, 3.833, 6.951], [8.076, 2.392, 7.409], [6.19, 0.577, 9.643], [3.025, 8.256, 11.301], [9.087, 5.544, 6.285], [8.804, 1.679, 10.985], [3.85, 4.76, 8.652], [0.852, 9.138, 12.411], [9.413, 5.459, 12.098], [5.156, 7.206, 10.391], [9.214, 6.672, 11.014], [6.465, 2.39, 7.434], [8.316, 2.962, 11.87], [0.037, 6.627, 10.024], [8.532, 8.566, 15.17], [8.254, 7.033, 14.849], [8.073, 10.469, 19.244], [4.746, 0.536, 21.566], [8.238, 1.798, 23.145], [4.987, 10.009, 17.77], [8.55, 2.036, 16.09], [0.753, 0.451, 13.366], [6.484, 2.949, 23.574], [7.684, 5.67, 17.735], [4.628, 5.54, 19.365], [9.984, 4.384, 22.043], [3.064, 2.67, 15.909], [4.745, 5.786, 21.561], [9.99, 0.507, 23.519], [1.234, 0.541, 21.562], [4.74, 7.045, 23.142], [3.067, 7.053, 19.665], [3.209, 9.87, 19.963], [9.993, 8.199, 23.572], [8.241, 8.514, 21.759], [4.742, 8.513, 21.754], [6.267, 9.828, 19.959], [1.2, 4.549, 17.764], [4.738, 1.798, 23.145], [4.805, 3.806, 13.59], [1.394, 5.916, 19.476], [9.026, 3.989, 14.294], [4.684, 3.772, 15.66], [6.123, 7.16, 19.846], [1.235, 1.799, 23.144], [10.226, 4.464, 19.93], [1.234, 3.265, 21.752], [1.237, 7.049, 23.139], [10.167, 7.065, 19.466], [6.785, 3.27, 16.139], [1.775, 1.428, 16.647], [6.494, 0.508, 23.517], [4.737, 3.26, 21.75], [2.987, 5.756, 23.504], [9.99, 9.636, 22.046], [8.233, 5.791, 21.562], [2.986, 4.379, 22.04], [8.235, 3.264, 21.754], [1.229, 5.789, 21.559], [3.078, 1.494, 18.516], [2.947, 4.521, 19.945], [6.5, 4.627, 19.947], [7.982, 6.661, 19.452], [0.783, 5.07, 15.192], [2.988, 8.196, 23.57], [4.964, 4.114, 17.825], [4.785, 0.813, 19.306], [5.33, 0.617, 14.972], [6.488, 5.756, 23.518], [8.388, 0.626, 17.433], [6.488, 8.198, 23.576], [10.436, 8.505, 18.022], [6.493, 9.631, 22.048], [8.246, 0.541, 21.564], [1.489, 0.489, 19.484], [6.891, 3.64, 18.264], [6.486, 4.383, 22.045], [6.543, 1.8, 19.083], [9.985, 2.95, 23.572], [2.988, 0.507, 23.513], [8.239, 7.046, 23.146], [2.986, 2.948, 23.57], [1.334, 9.968, 17.784], [10.076, 9.998, 19.797], [1.24, 8.516, 21.748], [9.984, 5.757, 23.514], [2.991, 9.632, 22.045], [8.843, 3.342, 17.75], [4.639, 8.385, 19.198], [0.274, 3.548, 14.52], [7.575, 5.418, 15.59], [4.366, 8.358, 15.51], [5.628, 5.639, 15.493], [9.478, 0.456, 11.923], [7.119, 9.842, 12.636], [7.038, 5.011, 13.193], [9.626, 8.697, 16.314], [8.286, 8.544, 18.647], [10.403, 3.532, 18.48], [1.592, 0.251, 15.072], [0.078, 2.398, 15.9], [4.727, 6.904, 17.834], [5.269, 9.708, 16.015], [0.579, 1.941, 18.486], [6.794, 0.182, 14.16], [3.611, 1.375, 11.033], [4.438, 6.79, 16.123]]}, "structure_after_r2SCAN": {"cell_angstrom": [10.5, 10.5, 29.0], "elements": "O O Si O O O O Si Si O O Si O O O Si O O Si Si Si O O Si O O O Si O O Si Si O O O O O Si Si O O O Si Si O O Si O O Si O O O O O O O O O Si O Si Si O O O O Si Si O O Si O Hf O Hf O Hf Hf O O Hf Hf O O O O Hf O O O O O O O Hf O Hf O Hf O Hf O O Hf O O Hf O O O Hf O Hf O O O O O Hf O O O Hf O O O O Hf Hf O Hf Hf Hf O O O Hf O O O O O Hf O Sc Al Sc O O O O O O O Al O O O Al O Al Al Al", "tags": "01110100010100111001001000001100110001001010111011101010000110101111011111221112112122221122211211111212211122222222111112111212122112122221122211111111111111111111", "positions_angstrom": [[2.293, 9.936, 7.4], [7.688, 0.739, 10.261], [3.932, 6.866, 11.331], [2.921, 5.666, 10.821], [10.026, 10.475, 7.605], [9.081, 8.164, 11.504], [7.614, 9.796, 6.296], [3.198, 8.731, 6.806], [0.568, 2.601, 8.873], [0.832, 2.406, 13.046], [9.346, 1.275, 5.508], [1.895, 9.308, 11.141], [1.461, 1.271, 8.881], [9.196, 4.045, 5.64], [4.631, 6.261, 12.691], [6.316, 6.087, 9.998], [7.224, 9.35, 15.303], [6.15, 9.936, 8.452], [1.002, 10.329, 8.3], [8.558, 4.27, 12.714], [3.392, 6.002, 7.682], [3.493, 7.612, 7.959], [9.409, 9.422, 13.818], [0.441, 7.893, 6.006], [5.853, 1.203, 6.49], [0.282, 7.858, 7.647], [1.754, 5.787, 7.748], [6.083, 5.442, 6.948], [7.874, 6.352, 10.268], [5.014, 0.433, 10.69], [0.398, 6.431, 8.458], [9.341, 2.633, 6.429], [5.865, 4.794, 10.934], [3.556, 3.019, 10.705], [2.081, 8.043, 5.734], [0.166, 2.857, 7.331], [4.703, 9.292, 6.324], [2.94, 4.287, 9.952], [6.062, 10.117, 6.836], [10.09, 9.16, 5.424], [3.366, 5.475, 15.917], [6.029, 2.026, 8.951], [1.769, 5.529, 16.274], [9.2, 10.286, 6.2], [1.175, 9.419, 9.678], [1.43, 3.83, 9.49], [8.754, 9.512, 12.31], [9.614, 5.577, 7.862], [8.2, 1.295, 14.208], [5.579, 4.909, 12.584], [9.795, 2.301, 9.82], [6.267, 6.156, 8.39], [1.42, 6.924, 17.086], [4.55, 5.86, 6.481], [2.387, 0.37, 11.617], [10.116, 6.56, 5.494], [7.469, 5.895, 6.174], [5.995, 3.833, 6.951], [8.076, 2.392, 7.409], [6.209, 0.576, 9.638], [3.091, 8.235, 11.264], [9.087, 5.544, 6.285], [8.833, 1.659, 10.934], [3.85, 4.76, 8.652], [0.917, 9.102, 12.363], [9.502, 5.404, 12.019], [5.22, 7.208, 10.394], [9.275, 6.649, 10.989], [6.465, 2.39, 7.434], [8.341, 2.927, 11.825], [0.1, 6.617, 10.017], [8.651, 8.57, 15.051], [8.399, 7.043, 14.688], [8.3, 10.438, 19.032], [4.993, 0.509, 21.358], [8.485, 1.771, 22.937], [5.193, 9.983, 17.589], [8.743, 2.029, 15.892], [0.831, 0.422, 13.28], [6.731, 2.922, 23.366], [7.91, 5.65, 17.553], [4.866, 5.524, 19.168], [10.231, 4.357, 21.834], [3.226, 2.677, 15.737], [4.992, 5.759, 21.352], [10.238, 0.481, 23.311], [1.482, 0.515, 21.353], [4.987, 7.019, 22.934], [3.291, 7.026, 19.432], [3.448, 9.85, 19.758], [10.241, 8.172, 23.364], [8.488, 8.487, 21.55], [4.99, 8.486, 21.545], [6.495, 9.805, 19.75], [1.394, 4.533, 17.551], [4.986, 1.771, 22.937], [4.936, 3.736, 13.47], [1.627, 5.884, 19.276], [9.181, 3.957, 14.201], [4.866, 3.749, 15.541], [6.37, 7.145, 19.664], [1.483, 1.772, 22.936], [10.462, 4.423, 19.727], [1.482, 3.239, 21.544], [1.484, 7.022, 22.93], [10.41, 7.043, 19.275], [6.975, 3.253, 15.976], [1.987, 1.394, 16.463], [6.742, 0.481, 23.308], [4.985, 3.233, 21.542], [3.235, 5.73, 23.296], [10.238, 9.609, 21.837], [8.481, 5.765, 21.353], [3.234, 4.352, 21.832], [8.483, 3.238, 21.546], [1.477, 5.762, 21.35], [3.31, 1.458, 18.314], [3.186, 4.5, 19.735], [6.752, 4.61, 19.747], [8.218, 6.637, 19.276], [0.997, 5.033, 14.97], [3.235, 8.169, 23.362], [5.183, 4.07, 17.668], [5.013, 0.792, 19.125], [5.424, 0.595, 14.821], [6.736, 5.73, 23.31], [8.624, 0.606, 17.226], [6.735, 8.171, 23.367], [10.657, 8.475, 17.824], [6.741, 9.605, 21.84], [8.493, 0.514, 21.355], [1.72, 0.456, 19.278], [7.119, 3.6, 18.086], [6.734, 4.356, 21.836], [6.78, 1.766, 18.892], [10.233, 2.923, 23.364], [3.235, 0.48, 23.304], [8.487, 7.019, 22.938], [3.234, 2.921, 23.362], [1.556, 9.932, 17.587], [10.312, 9.972, 19.593], [1.488, 8.489, 21.54], [10.232, 5.731, 23.306], [3.238, 9.605, 21.837], [9.064, 3.322, 17.547], [4.887, 8.368, 18.998], [0.456, 3.517, 14.329], [7.748, 5.415, 15.461], [4.493, 8.332, 15.33], [5.801, 5.614, 15.328], [9.558, 0.427, 11.792], [7.202, 9.814, 12.52], [7.154, 4.996, 13.114], [9.788, 8.699, 16.152], [8.513, 8.515, 18.466], [10.626, 3.501, 18.275], [1.815, 0.217, 14.893], [0.276, 2.328, 15.676], [4.996, 6.881, 17.638], [5.396, 9.673, 15.843], [0.815, 1.919, 18.284], [6.893, 0.18, 14.023], [3.66, 1.383, 11.047], [4.617, 6.772, 15.944]]}, "run_times": ["melt and quench of 2 cells with the learned potential PET-MAD, 64 runs (164 atoms): 2,439 to 7,395 s each on 4 vCPUs (AMD EPYC, Intel Xeon).", "r²SCAN relaxation, 128 runs (164 atoms): 96 to 941 s each on 16 vCPUs (AMD EPYC, Intel Xeon).", "HSE06 single point, 4 runs (164 atoms): 360 to 808 s each on 16 vCPUs (AMD EPYC, Intel Xeon)."]}